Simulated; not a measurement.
{"formula": "MgZn3S4", "space_group": "P-43m", "property": "point defect", "of": {"defect": "Li on Mg's site"}, "method": {"name": "r²SCAN supercell at one k-point, searched from several starting structures in PBEsol, corrected for its size, and set against HSE06's band edges", "program": "VASP 6.6.1, with our DFT code for the band edges and the permittivity, and pydefect 0.10.1 for the correction", "known_error": "Twenty-four acceptors' levels were 0.26 eV from measured ones on average, and mostly too deep, and localised holes were up to 0.8 eV too deep; formation energies were 0.5 eV off for Schottky and Frenkel pairs, nearly all in halides, and a like calculation of neutral oxygen vacancies was 0.8 eV off."}, "notes": ["The remaining notes are on the crystal's structure and ground state.", "The gap in r²SCAN is typically 20 to 30% too narrow, by our tests."], "caution": "Some of these results are doubtful; see the notes after them.", "values": {"host_band_gap_eV": 3.57, "stable_charges": [1, 0, -1], "transition_levels": [{"charges": "+1/0", "above_valence_band_eV": null, "below_conduction_band_eV": null}, {"charges": "0/-1", "above_valence_band_eV": 0.58, "below_conduction_band_eV": 2.99, "kind": "hole localised at the defect"}], "formation_energy_with_fermi_level_at_valence_band_top_eV": {"+2": 1.55, "+1": 0.83, "0": 1.12, "-1": 1.7}, "formation_energy_with_fermi_level_in_mid_gap_eV": -0.08, "growth_for_these_energies": {"favours_the_defect": "most", "chemical_potentials_from_elements_at_0_K_eV": {"Li": -2.27, "Mg": -3.35}, "in_equilibrium_with": ["the phases into which the crystal would decompose, in its place", "elemental S", "solid MgS from the Materials Project", "solid Li₂S from the Materials Project"]}, "unpaired_electrons": {"+1": 0, "0": 1, "-1": 0}, "capture_of_a_carrier": {"charge_before": 0, "captures": "electron", "zero_phonon_line_eV": 2.99, "relaxation_energy_eV": 0.56, "mean_phonon_energy_meV": 30, "huang_rhys_factor": 18.8, "classical_barrier_to_nonradiative_capture_eV": 2.64, "emission_peak_if_radiative_eV": 2.43, "emission_width_at_300_K_eV": 0.42}}, "structure": {"cell": {"a": 5.458}, "sites": [["Mg", "1a", 0, 0, 0], ["Zn", "3c", 0, 0.5, 0.5], ["S", "4e", 0.2562, 0.2562, 0.2562]], "relaxed_in": "r²SCAN", "starting_structure": "a calculated one from the Materials Project"}, "ground_state": {"method": "r²SCAN", "program": "our DFT code", "energy_above_hull_meV_per_atom": 19, "magnetic_order": "none"}, "notes_on_the_results": {"notes": ["Charges from +3 to −1 were calculated, in a supercell of 48 atoms whose images lie 9.5 Å apart. There, at one mean-value k-point, away from Γ, VASP relaxed 15 defect structures with PBEsol, and then, with r²SCAN, the best at each charge that the defect held. A relaxation stops, often at its first step in the second functional, once it is predicted to gain under 4 meV more in the first or 8 meV in the second, and that gain is counted. One that runs out of steps may have up to 50 meV left. The size correction (after Kumagai and Oba) uses a static permittivity of 8.0.", "Aligned by the mean electrostatic potential, HSE06's valence-band top lies 0.46 eV below r²SCAN's, and its conduction-band bottom 0.17 eV above r²SCAN's, whose gap is 2.94 eV with the supercell's settings. Unless it is said below, a deep level stays put while those edges move, so its depth changes by that edge's shift.", "The level (+1/0) isn't settled, since if the localised hole comes out too deep, it comes out too near the valence band. The crossing (+1/−1) doesn't depend on that, and lies 0.44 eV above the valence-band top. At the level (0/−1) the hole is localised on a single S (one with 1 Li and 3 Zn neighbours). Its energy is taken from the orbital that it empties, in the distorted cell with that orbital filled, since r²SCAN would spread it out, and moves with the valence-band top from r²SCAN to HSE06.", "At a charge of −1, it has 4 S at 2.37 Å, where Mg had 4 S at 2.42 Å. At a charge of +1, it has 4 S at 2.26 to 2.38 Å, where Mg had 4 S at 2.42 Å, and lies 0.4 Å off the site, and 2 S atoms have moved 1.0 Å off their sites, and two S have formed a bond of 2.12 Å. At a charge of 0 the defect has the localised hole. 57% of its orbital is on one S, with 12% in all on two more S nearby. The first S's 3 bonds to Zn, of 2.31 Å, lengthen by 0.07 Å, and its bond to Li, of 2.37 Å, lengthens by 0.45 Å. The S moves 0.28 Å relative to those neighbours.", "These energies put the crystal 19 meV per atom above its competing phases of other formulas, which is within the functional's error, so it is taken as level with them, which narrows the chemical potentials' range or fixes them.", "At a charge of 0 the defect can capture an electron from the conduction-band bottom, which frees 2.99 eV. The atoms then move, by 2.6 amu^½ Å in mass-weighted distance, and give 0.56 eV to phonons, so the emission peaks at 2.43 eV. Of that relaxation, 0.15 eV is the correction for the cell's size, mostly for the ions' polarisation beyond it. The motion and its forces are only those within the cell. By the forces that set off that motion, the phonons' mean energy is 30 meV, and so the Huang–Rhys factor is 19. That makes the band 0.30 eV wide at half its height in the cold, and 0.42 eV at 300 K. The two states' parabolas cross 2.6 eV up, which is the classical barrier to capture without light. Any error in HSE06's gap passes into these energies. Stiff modes rule the phonons' mean energy, so the Huang–Rhys factor is a lower bound. In our tests in GaN, this method's emission peaks were 0.15 to 0.9 eV too low.", "These numbers aren't settled, and are only for information. Counted from the valence-band top, the runs put the level (+1/0) at 0.29 eV.", "With the Fermi level less than 1.87 eV below the conduction-band bottom its energy is below zero, so it would form until it had pushed the Fermi level back.", "At a charge of +2, where it isn't stable, the last carriers may be the band's own, which only so small a cell holds near the defect. The charge 0 is stable by only 0.14 eV, which is within this method's error, so it may not be stable at all. This Li has no valence electron left to give once the defect's charge is −1, so at +1 the further holes are on the host's atoms. Only the nearest neighbours are listed, so longer bonds may be left out. HSE06 often makes so wide a gap too narrow, by a few tenths of an eV or, in the widest, by over 2 eV, so levels may lie further from one edge or both than is given, and one just inside the true gap may be missed. The edges' error also passes into the formation energies of charged states, and of those with a shallow or localised carrier."]}, "run_times": {"this_property": ["Our DFT code, r²SCAN single point (8 atoms, 54 k-points): 6 s on 4 vCPUs (AMD EPYC).", "Our DFT code, HSE06 single point with band energies (8 atoms, 54 k-points, bands at 1 k-point): 13 s on 16 vCPUs (AMD EPYC).", "Our DFT code, r²SCAN single point with band energies (8 atoms, 108 k-points, bands at 4 k-points): 4 s on 4 vCPUs (AMD EPYC).", "Our DFT code, r²SCAN DFPT Γ-point phonons, permittivity and Born charges with their ground state (8 atoms, 5×5×5 k-mesh, further k-points of its own for the field's response): 27 s on 16 vCPUs (Intel Xeon).", "pydefect, finite-size charge corrections, 19 runs: 2 to 3 s each on 4 vCPUs (Intel Xeon), summing to 40 s.", "Its runs, timed or not, include those on the perfect crystal, and any on an element, but not those behind its hull of competing phases."]}}